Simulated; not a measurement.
{"formula": "C40H28O2P2", "space_group": "P-1", "property": "band gap", "method": {"name": "HSE06, without phonons or spin–orbit coupling, but for the values that name the coupling", "program": "dft", "known_error": ""}, "notes": ["Coordinates of k are in the reciprocal axes of the conventional cell."], "values": {"band_gap_eV": 2.99, "gap_type": "direct", "valence_top_at": "zone-boundary point k = (0.5, 0.5, 0)", "conduction_bottom_at": "zone-boundary point k = (0.5, 0.5, 0)", "least_direct_gap_eV": 2.99, "band_gap_with_spin_orbit_eV": 2.99}, "structure": {"cell": {"a": 9.011, "b": 9.281, "c": 9.926, "alpha": 66.85, "beta": 71.88, "gamma": 77.66}, "sites": [["C", "2i", 0.024, 0.2577, 0.4311], ["C", "2i", 0.0798, 0.4896, 0.4603], ["C", "2i", 0.095, 0.8723, 0.8828], ["C", "2i", 0.1286, 0.7229, 0.4928], ["C", "2i", 0.1344, 0.3616, 0.4058], ["C", "2i", 0.1737, 0.8048, 0.9971], ["C", "2i", 0.1854, 0.5965, 0.4365], ["C", "2i", 0.1794, 0.9118, 0.7317], ["C", "2i", 0.1884, 0.4517, 0.8823], ["C", "2i", 0.2194, 0.3462, 0.8065], ["C", "2i", 0.2304, 0.4063, 0.0179], ["C", "2i", 0.2892, 0.1941, 0.8674], ["C", "2i", 0.2945, 0.3429, 0.3292], ["C", "2i", 0.3015, 0.2546, 0.0791], ["C", "2i", 0.3284, 0.1479, 0.0041], ["C", "2i", 0.3431, 0.5731, 0.3617], ["C", "2i", 0.3368, 0.7777, 0.9606], ["C", "2i", 0.3419, 0.8848, 0.6947], ["C", "2i", 0.3961, 0.4483, 0.3094], ["C", "2i", 0.4219, 0.8186, 0.8092], ["H", "2i", 0.0319, 0.1056, 0.0885], ["H", "2i", 0.0652, 0.1596, 0.3909], ["H", "2i", 0.1083, 0.774, 0.115], ["H", "2i", 0.1197, 0.9659, 0.6415], ["H", "2i", 0.1325, 0.5696, 0.8358], ["H", "2i", 0.2096, 0.8054, 0.4714], ["H", "2i", 0.1884, 0.3819, 0.7], ["H", "2i", 0.2075, 0.4893, 0.0757], ["H", "2i", 0.312, 0.1118, 0.8087], ["H", "2i", 0.3782, 0.0282, 0.0547], ["H", "2i", 0.3973, 0.7261, 0.0503], ["H", "2i", 0.4047, 0.9176, 0.5761], ["H", "2i", 0.4238, 0.6539, 0.3451], ["H", "2i", 0.5188, 0.4334, 0.2513], ["P", "2i", 0.3667, 0.1876, 0.2503], ["O", "2i", 0.3184, 0.029, 0.3557]], "relaxed_in": "r²SCAN+rVV10", "starting_structure": "a measured one from the Crystallography Open Database"}, "ground_state": {"method": "r²SCAN+rVV10", "program": "dft", "energy_above_hull_meV_per_atom": 158, "band_gap_eV": 2.47, "magnetic_order": "none"}, "notes_on_the_results": {"notes": ["Spin–orbit coupling doesn't change the gap in r²SCAN on this structure, and so is taken not to change HSE06's."]}, "run_times": {"this_property": ["HSE06 single point with band energies (72 atoms, 12 k-points, bands at 6 k-points): 42 s on 32 vCPUs (Intel Xeon).", "r²SCAN single point, 2 runs (72 atoms): 14 s (12 k-points) and 41 s (4×4×4 k-mesh) on 16 vCPUs (Intel Xeon).", "r²SCAN single point with band energies, 3 runs (72 atoms, 12 k-points): from 24 s (bands at 24 k-points) to 48 s (bands at 45 k-points) on 16 vCPUs (Intel Xeon), summing to 1.7 min.", "r²SCAN+SOC single point with band energies (72 atoms, 12 k-points, with a search for the band edges over many further k-points): 58 s on 16 vCPUs (Intel Xeon).", "Together these used 79 vCPU-minutes.", "Of these, the runs added for a study of the band edges with spin–orbit coupling (methods run: r²SCAN, r²SCAN+SOC) used 57 vCPU-minutes.", "A calculation may also rest on runs that weren't added for it."]}}